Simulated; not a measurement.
{"material": "Si₀.₆₂₅Ge₀.₂₅Sn₀.₁₂₅/Ge on Si(001)", "family": "junctions of silicon, germanium and tin", "design": {"substrate": "Si", "face": "001", "first": "Si0.625Ge0.25Sn0.125", "second": "Ge"}, "junction": "Si₀.₆₂₅Ge₀.₂₅Sn₀.₁₂₅/Ge on Si(001)", "substrate": "Si", "face": "001", "method": "VASP. Each layer is strained to the substrate's lattice and relaxed in r²SCAN+rVV10. Its band edges are HSE06's, plus the shift that spin–orbit coupling gives the valence edge in r²SCAN. A superlattice of the two, relaxed in r²SCAN, lines them up. An alloy's conduction edge is the centre of its lowest unfolded valley. Its valence edge comes from the centre of its cell's three top levels, split again by the standard three-band formula, with its parents' calculated splitting under this strain and the cell's own strength of spin–orbit coupling.", "check_against_measurements": {"summary": "Against 19 measured junctions on (001), the barrier for holes missed by 0.10 eV on average, which passed narrowly. Most were measured by only one laboratory each, 17 have pure silicon as one side, and only three differ in tin, by up to 10%. The four barriers for electrons all join silicon to alloys with at most 35% germanium, so those in germanium-rich or tin alloys are unchecked, as are junctions of germanium with its tin alloys, the (110) face and the gaps.", "properties": {"barrier for holes": {"bar": "met", "least_change_taken_as_resolved": "0.2 eV"}, "barrier for electrons": {"bar": "missed, with only four measured junctions against the six needed, though those were 0.05 eV off on average", "least_change_taken_as_resolved": "0.2 eV"}}}, "limits": "The atoms are at rest and the interfaces abrupt. Each layer is taken as coherent and uniform, whether or not it could be grown so. This method's gaps are mostly too small, by up to about 0.3 eV in cubic III–V compounds, 0.5 in cubic II–VI ones and 0.9 in ZnO, so it can close a narrow gap that is really open. Against the centre of the top levels in cells of 256 atoms, in r²SCAN without spin–orbit coupling, an alloy's valence edge was mostly within 0.04 eV, but up to 0.12 too low in alloys of very unlike anions, whose highest, partly localised level lay up to 0.18 above it. The small cell also mixes the valleys, so the conduction edge can lie 0.3 eV above the cell's lowest level, and is then uncertain by about 0.1.", "definition": "A barrier is the step in energy that a carrier meets in passing from the first layer into the second, as the mean of the superlattice's two interfaces. For electrons it is the second layer's conduction edge less the first's, and for holes the first layer's valence edge less the second's.", "barriers_eV": {"HSE06": {"electrons": 0.317, "holes": -0.319}, "HSE06 with spin–orbit coupling": {"electrons": 0.317, "holes": -0.339}}, "alignment_as_calculated": "of type II, with electrons in the first layer and holes in the second, whose edges lie 0.14 eV apart (within the method's error of touching)", "first_layer": {"material": "Si0.625Ge0.25Sn0.125", "cell": "one special quasirandom structure of 32 atoms", "unstrained_a_by_Vegards_law_A": 5.624, "mean_strain_in_plane_percent": -3.41, "strain_along_growth_axis_percent": 2.44, "mean_tensile_stress_in_plane_GPa": -5.6, "mean_bond_lengths_A": {"Ge–Ge": 2.446, "Ge–Sn": 2.54, "Si–Ge": 2.376, "Si–Si": 2.341, "Si–Sn": 2.516, "Sn–Sn": 2.671}, "band_gap_eV": {"HSE06": 0.555, "HSE06 with spin–orbit coupling": 0.477}, "HSE06_valleys_above_conduction_edge_eV": {"Δ": [0.0, 0.0, 0.43], "X": [0.14, 0.13, 0.47], "L": [0.7, 0.69, 0.72, 0.68], "Γ": [1.86]}, "splitting_of_top_two_valence_bands_from_its_parents_under_this_strain_eV": 0.128, "small_cells_own_highest_level_above_the_valence_edge_eV": 0.071, "structure_before_relaxing": {"cell_A": [[7.682, 0.0, 0.0], [0.0, 7.682, 0.0], [0.0, 0.0, 11.621]], "symbols": ["Ge", "Si", "Si", "Si", "Si", "Si", "Si", "Si", "Ge", "Ge", "Si", "Si", "Sn", "Si", "Si", "Si", "Si", "Sn", "Ge", "Sn", "Si", "Si", "Si", "Si", "Ge", "Si", "Sn", "Ge", "Si", "Si", "Ge", "Ge"], "positions_A": [[0.0, 0.0, 0.726], [1.92, 0.0, 2.179], [1.92, 1.92, 3.632], [0.0, 1.92, 5.084], [0.0, 0.0, 6.537], [1.92, 0.0, 7.99], [1.92, 1.92, 9.442], [0.0, 1.92, 10.895], [0.0, 3.841, 0.726], [1.92, 3.841, 2.179], [1.92, 5.762, 3.632], [0.0, 5.762, 5.084], [0.0, 3.841, 6.537], [1.92, 3.841, 7.99], [1.92, 5.762, 9.442], [0.0, 5.762, 10.895], [3.841, 0.0, 0.726], [5.762, 0.0, 2.179], [5.762, 1.92, 3.632], [3.841, 1.92, 5.084], [3.841, 0.0, 6.537], [5.762, 0.0, 7.99], [5.762, 1.92, 9.442], [3.841, 1.92, 10.895], [3.841, 3.841, 0.726], [5.762, 3.841, 2.179], [5.762, 5.762, 3.632], [3.841, 5.762, 5.084], [3.841, 3.841, 6.537], [5.762, 3.841, 7.99], [5.762, 5.762, 9.442], [3.841, 5.762, 10.895]]}, "structure_after_relaxing": {"cell_A": [[7.682, 0.0, 0.0], [0.0, 7.682, 0.0], [0.0, 0.0, 11.522]], "symbols": ["Ge", "Si", "Si", "Si", "Si", "Si", "Si", "Si", "Ge", "Ge", "Si", "Si", "Sn", "Si", "Si", "Si", "Si", "Sn", "Ge", "Sn", "Si", "Si", "Si", "Si", "Ge", "Si", "Sn", "Ge", "Si", "Si", "Ge", "Ge"], "positions_A": [[0.149, -0.009, 0.558], [1.939, -0.017, 2.124], [1.843, 1.866, 3.498], [0.057, 1.816, 4.969], [0.028, 0.036, 6.501], [1.894, 0.015, 7.972], [1.926, 1.92, 9.36], [0.027, 1.93, 10.713], [0.006, 3.838, 0.642], [1.896, 3.852, 2.187], [1.924, 5.81, 3.604], [0.132, 5.884, 5.077], [0.04, 3.818, 6.509], [1.997, 3.837, 8.076], [1.895, 5.767, 9.345], [0.045, 5.741, 10.74], [3.686, 0.035, 0.601], [5.739, 0.055, 1.984], [5.866, 2.004, 3.575], [3.809, 1.933, 5.091], [3.822, -0.055, 6.649], [5.791, 0.016, 7.921], [5.743, 1.892, 9.378], [3.799, 1.891, 10.747], [3.84, 3.792, 0.697], [5.792, 3.784, 2.059], [5.742, 5.685, 3.693], [3.698, 5.753, 5.22], [3.802, 3.898, 6.673], [5.683, 3.826, 8.031], [5.785, 5.789, 9.376], [3.789, 5.779, 10.784]]}}, "second_layer": {"material": "Ge", "cell": "four atoms", "unstrained_a_by_Vegards_law_A": 5.65, "mean_strain_in_plane_percent": -3.86, "strain_along_growth_axis_percent": 2.84, "mean_tensile_stress_in_plane_GPa": -6.5, "mean_bond_lengths_A": {"Ge–Ge": 2.408}, "band_gap_eV": {"HSE06": 0.553, "HSE06 with spin–orbit coupling": 0.455}, "HSE06_valleys_above_conduction_edge_eV": {"Δ": [-0.0, -0.0, 0.68], "L": [0.13, 0.13, 0.13, 0.13], "X": [0.23, 0.23, 0.83], "Γ": [0.62]}, "r2SCAN_splitting_of_top_two_valence_bands_eV": 0.162, "structure_before_relaxing": {"cell_A": [[3.841, 0.0, 0.0], [0.0, 3.841, 0.0], [0.0, 0.0, 5.863]], "symbols": ["Ge", "Ge", "Ge", "Ge"], "positions_A": [[0.0, 0.0, 0.733], [1.92, 0.0, 2.199], [1.92, 1.92, 3.664], [0.0, 1.92, 5.13]]}, "structure_after_relaxing": {"cell_A": [[3.841, 0.0, 0.0], [0.0, 3.841, 0.0], [0.0, 0.0, 5.81]], "symbols": ["Ge", "Ge", "Ge", "Ge"], "positions_A": [[0.0, -0.0, 0.726], [1.92, 0.0, 2.179], [1.92, 1.92, 3.632], [-0.0, 1.92, 5.084]]}}, "superlattice_before_relaxing": {"cell_A": [[7.682, 0.0, 0.0], [0.0, 7.682, 0.0], [0.0, 0.0, 34.714]], "symbols": ["Ge", "Si", "Si", "Si", "Si", "Si", "Si", "Si", "Ge", "Ge", "Si", "Si", "Sn", "Si", "Si", "Si", "Si", "Sn", "Ge", "Sn", "Si", "Si", "Si", "Si", "Ge", "Si", "Sn", "Ge", "Si", "Si", "Ge", "Ge", "Ge", "Si", "Si", "Si", "Ge", "Ge", "Si", "Si", "Si", "Sn", "Ge", "Sn", "Ge", "Si", "Sn", "Ge", "Ge", "Ge", "Ge", "Ge", "Ge", "Ge", "Ge", "Ge", "Ge", "Ge", "Ge", "Ge", "Ge", "Ge", "Ge", "Ge", "Ge", "Ge", "Ge", "Ge", "Ge", "Ge", "Ge", "Ge", "Ge", "Ge", "Ge", "Ge", "Ge", "Ge", "Ge", "Ge", "Ge", "Ge", "Ge", "Ge", "Ge", "Ge", "Ge", "Ge", "Ge", "Ge", "Ge", "Ge", "Ge", "Ge", "Ge", "Ge"], "positions_A": [[0.149, 7.673, 0.558], [1.939, 7.665, 2.124], [1.843, 1.866, 3.498], [0.057, 1.816, 4.969], [0.028, 0.036, 6.501], [1.894, 0.015, 7.972], [1.926, 1.92, 9.36], [0.027, 1.93, 10.713], [0.006, 3.838, 0.642], [1.896, 3.852, 2.187], [1.924, 5.81, 3.604], [0.132, 5.884, 5.077], [0.04, 3.818, 6.509], [1.997, 3.837, 8.076], [1.895, 5.767, 9.345], [0.045, 5.741, 10.74], [3.686, 0.035, 0.601], [5.739, 0.055, 1.984], [5.866, 2.004, 3.575], [3.809, 1.933, 5.091], [3.822, 7.627, 6.649], [5.791, 0.016, 7.921], [5.743, 1.892, 9.378], [3.799, 1.891, 10.747], [3.84, 3.792, 0.697], [5.792, 3.784, 2.059], [5.742, 5.685, 3.693], [3.698, 5.753, 5.22], [3.802, 3.898, 6.673], [5.683, 3.826, 8.031], [5.785, 5.789, 9.376], [3.789, 5.779, 10.784], [0.149, 7.673, 12.08], [1.939, 7.665, 13.646], [1.843, 1.866, 15.021], [0.057, 1.816, 16.491], [0.006, 3.838, 12.164], [1.896, 3.852, 13.709], [1.924, 5.81, 15.126], [0.132, 5.884, 16.599], [3.686, 0.035, 12.123], [5.739, 0.055, 13.506], [5.866, 2.004, 15.097], [3.809, 1.933, 16.613], [3.84, 3.792, 12.219], [5.792, 3.784, 13.581], [5.742, 5.685, 15.216], [3.698, 5.753, 16.742], [0.0, 0.0, 18.009], [1.92, 0.0, 19.462], [1.92, 1.92, 20.915], [0.0, 1.92, 22.367], [0.0, 0.0, 23.82], [1.92, 0.0, 25.272], [1.92, 1.92, 26.725], [0.0, 1.92, 28.178], [0.0, 0.0, 29.63], [1.92, 0.0, 31.083], [1.92, 1.92, 32.536], [0.0, 1.92, 33.988], [0.0, 3.841, 18.009], [1.92, 3.841, 19.462], [1.92, 5.762, 20.915], [0.0, 5.762, 22.367], [0.0, 3.841, 23.82], [1.92, 3.841, 25.272], [1.92, 5.762, 26.725], [0.0, 5.762, 28.178], [0.0, 3.841, 29.63], [1.92, 3.841, 31.083], [1.92, 5.762, 32.536], [0.0, 5.762, 33.988], [3.841, 0.0, 18.009], [5.762, 0.0, 19.462], [5.762, 1.92, 20.915], [3.841, 1.92, 22.367], [3.841, 0.0, 23.82], [5.762, 0.0, 25.272], [5.762, 1.92, 26.725], [3.841, 1.92, 28.178], [3.841, 0.0, 29.63], [5.762, 0.0, 31.083], [5.762, 1.92, 32.536], [3.841, 1.92, 33.988], [3.841, 3.841, 18.009], [5.762, 3.841, 19.462], [5.762, 5.762, 20.915], [3.841, 5.762, 22.367], [3.841, 3.841, 23.82], [5.762, 3.841, 25.272], [5.762, 5.762, 26.725], [3.841, 5.762, 28.178], [3.841, 3.841, 29.63], [5.762, 3.841, 31.083], [5.762, 5.762, 32.536], [3.841, 5.762, 33.988]]}, "superlattice_after_relaxing": {"cell_A": [[7.682, 0.0, 0.0], [0.0, 7.682, 0.0], [0.0, 0.0, 34.714]], "symbols": ["Ge", "Si", "Si", "Si", "Si", "Si", "Si", "Si", "Ge", "Ge", "Si", "Si", "Sn", "Si", "Si", "Si", "Si", "Sn", "Ge", "Sn", "Si", "Si", "Si", "Si", "Ge", "Si", "Sn", "Ge", "Si", "Si", "Ge", "Ge", "Ge", "Si", "Si", "Si", "Ge", "Ge", "Si", "Si", "Si", "Sn", "Ge", "Sn", "Ge", "Si", "Sn", "Ge", "Ge", "Ge", "Ge", "Ge", "Ge", "Ge", "Ge", "Ge", "Ge", "Ge", "Ge", "Ge", "Ge", "Ge", "Ge", "Ge", "Ge", "Ge", "Ge", "Ge", "Ge", "Ge", "Ge", "Ge", "Ge", "Ge", "Ge", "Ge", "Ge", "Ge", "Ge", "Ge", "Ge", "Ge", "Ge", "Ge", "Ge", "Ge", "Ge", "Ge", "Ge", "Ge", "Ge", "Ge", "Ge", "Ge", "Ge", "Ge"], "positions_A": [[0.155, 7.65, 0.619], [1.952, 7.646, 2.158], [1.848, 1.857, 3.52], [0.057, 1.808, 4.983], [0.027, 0.04, 6.52], [1.896, 0.018, 7.977], [1.93, 1.915, 9.362], [0.021, 1.931, 10.69], [0.008, 3.846, 0.719], [1.895, 3.863, 2.247], [1.928, 5.813, 3.654], [0.128, 5.89, 5.107], [0.039, 3.813, 6.523], [2.001, 3.836, 8.087], [1.9, 5.775, 9.344], [0.042, 5.747, 10.715], [3.667, 0.003, 0.596], [5.715, 0.044, 1.992], [5.86, 1.983, 3.598], [3.808, 1.931, 5.112], [3.822, 7.63, 6.665], [5.788, 0.021, 7.925], [5.735, 1.89, 9.376], [3.799, 1.878, 10.75], [3.836, 3.817, 0.775], [5.792, 3.782, 2.115], [5.741, 5.695, 3.727], [3.702, 5.754, 5.251], [3.802, 3.896, 6.687], [5.678, 3.826, 8.04], [5.777, 5.796, 9.371], [3.789, 5.802, 10.79], [0.14, 7.677, 12.047], [1.895, 7.676, 13.638], [1.813, 1.895, 14.99], [0.069, 1.946, 16.517], [0.003, 3.842, 12.119], [1.89, 3.853, 13.65], [1.887, 5.791, 15.071], [0.141, 5.759, 16.603], [3.692, 0.043, 12.163], [5.772, 0.062, 13.526], [5.91, 2.05, 15.069], [3.818, 1.943, 16.51], [3.837, 3.794, 12.183], [5.791, 3.794, 13.524], [5.766, 5.656, 15.189], [3.678, 5.75, 16.63], [0.036, 0.029, 17.946], [1.895, 0.018, 19.496], [1.912, 1.909, 20.972], [-0.021, 1.918, 22.386], [-0.008, 0.009, 23.843], [1.93, 0.003, 25.268], [1.925, 1.919, 26.726], [-0.007, 1.913, 28.168], [-0.005, -0.006, 29.629], [1.923, -0.011, 31.072], [1.915, 1.958, 32.45], [0.053, 1.932, 33.956], [0.079, 3.832, 17.976], [1.887, 3.833, 19.56], [1.889, 5.782, 20.951], [-0.001, 5.766, 22.417], [-0.004, 3.834, 23.839], [1.929, 3.837, 25.269], [1.923, 5.761, 26.721], [-0.01, 5.765, 28.164], [-0.031, 3.841, 29.606], [1.922, 3.842, 30.988], [1.933, 5.711, 32.475], [0.029, 5.724, 33.925], [3.829, -0.05, 18.089], [5.808, -0.018, 19.443], [5.778, 1.928, 20.876], [3.867, 1.92, 22.36], [3.852, -0.003, 23.808], [5.754, -0.0, 25.273], [5.757, 1.914, 26.717], [3.848, 1.911, 28.169], [3.843, -0.002, 29.625], [5.756, 0.001, 31.09], [5.755, 1.909, 32.569], [3.774, 1.929, 33.962], [3.784, 3.899, 18.129], [5.807, 3.865, 19.426], [5.807, 5.759, 20.919], [3.853, 5.765, 22.344], [3.848, 3.846, 23.807], [5.755, 3.841, 25.277], [5.758, 5.766, 26.714], [3.849, 5.765, 28.168], [3.866, 3.836, 29.599], [5.753, 3.831, 31.101], [5.742, 5.762, 32.545], [3.803, 5.736, 33.991]]}, "run_times": ["r²SCAN+rVV10 relaxation of a strained layer in VASP, 2 runs (4 to 32 atoms): 154 to 2,101 s each on 16 vCPUs (AMD EPYC, Intel Xeon).", "r²SCAN and HSE06 levels of a strained layer in VASP, 2 runs (4 to 32 atoms): 197 to 1,335 s each on 16 vCPUs (AMD EPYC).", "r²SCAN levels of a strained layer, without and with spin–orbit coupling, in VASP, 2 runs (4 to 32 atoms): 65 to 323 s each on 16 vCPUs (AMD EPYC, Intel Xeon).", "r²SCAN relaxation of the superlattice in VASP (96 atoms): 2,099 s on 60 vCPUs (AMD EPYC)."]}